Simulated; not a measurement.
{"formula": "Rb3YPu2Se6", "space_group": "C2/m", "property": "effective masses", "method": {"name": "r²SCAN+rVV10 without spin–orbit coupling or phonons, as the bare bands' conductivity masses, averaged over each edge's carriers at 300 K", "program": "The DFT code and BoltzTraP2 26.3.1"}, "notes": ["A carrier's mass is the harmonic mean over directions.", "The distance to the next band is the least at one k-point, among the states within 0.1 eV of the edge.", "The moments are held in their order, which a real crystal may have lost at 300 K. Another order, even of nearly the same energy, can halve or double a heavy mass.", "Values are capped at 50 mₑ. A heavier mass is only rough, and the interpolation's noise can make it far too light.", "The magnetic cell is 4 times as large as the crystal's primitive cell. That folds the bands, so the next band can be the same one, brought from another wavevector.", "In reality an actinide's 5f bands are much changed by spin–orbit coupling and by correlation, which are left out, so the figures for any edge that is made of them are only a rough guide.", "The remaining notes are on the crystal's structure and ground state.", "A partly filled 5f shell has several states in r²SCAN, and a calculation can end in one that is up to 0.1 eV per atom above the lowest, with another gap and another ranking of the magnetic orders.", "r²SCAN puts the filled 5f levels of plutonium too high and the empty ones too low, so the real gap may be much wider than r²SCAN's.", "r²SCAN+rVV10 can choose the wrong magnetic order, or give one to a crystal that really has none."], "caution": "Some of these results are doubtful; see the notes after them.", "values": {"electron_mass_mₑ": "over 50", "electron_masses_by_direction_mₑ": {"along b": "over 50", "at 18° from a": "over 50", "at 18° from the normal to the ab plane": "over 50"}, "electron_density_of_states_mass_mₑ": 20, "effective_density_of_conduction_states_at_300_K_per_cm3": 2.2e+21, "distance_to_the_next_conduction_band_of_its_spin_eV": 0.0, "hole_mass_mₑ": "over 50", "hole_masses_by_direction_mₑ": {"along b": 40, "at 12° from the normal to the ab plane": "over 50", "at 12° from a": "over 50"}, "hole_density_of_states_mass_mₑ": 18, "effective_density_of_valence_states_at_300_K_per_cm3": 1.8e+21, "distance_to_the_next_valence_band_of_its_spin_eV": 0.0}, "structure": {"cell": {"a": 7.417, "b": 12.853, "c": 8.24, "beta": 107.42}, "sites": [["Rb", "2a", 0, 0, 0], ["Rb", "4g", 0, 0.3323, 0], ["Y", "2d", 0, 0.5, 0.5], ["Pu", "4h", 0, 0.1666, 0.5], ["Se", "4i", 0.2383, 0, 0.6989], ["Se", "8j", 0.2303, 0.336, 0.6988]], "relaxed_in": "r²SCAN+rVV10", "starting_structure": "a calculated one from the Alexandria database"}, "ground_state": {"method": "r²SCAN+rVV10", "program": "dft", "energy_above_hull_meV_per_atom": 0, "magnetic_order": "antiferromagnetic"}, "notes_on_the_results": {"notes": ["Electrons: 87 mₑ along b, 310 at 18° from a and 860 at 18° from the normal to the ab plane, with a harmonic mean of 190. Their density-of-states mass, with all bands and valleys, is 19.9 mₑ. At the edge's own wavevector, the next band of its spin lies 0.01 eV higher. Among the states within 0.1 eV of the edge, that vertical distance falls to zero.", "Holes: 39.7 mₑ along b, 2200 at 12° from the normal to the ab plane and 7100 at 12° from a, with a harmonic mean of 120. Their density-of-states mass, with all bands and valleys, is 17.5 mₑ. At the edge's own wavevector, the next band of its spin lies 0.03 eV lower. Among the states within 0.1 eV of the edge, that vertical distance falls to zero.", "HSE06 puts a band edge in another valley, so the masses may differ from these.", "The gap of these bands, 0.89 eV, is well under HSE06's, 2.51, so their edges may be other states than the real ones, or have other shapes.", "The interpolation failed our checks on a uniform k-mesh of 45 points, so these masses are from one of 108, with any finer points near the band edges.", "The remaining notes are on the crystal's structure and ground state.", "The ground state's moments on plutonium are the spins alone, without the orbital moments that spin–orbit coupling brings. The real moments on plutonium, and their order, may be quite different, or they may vanish.", "In its magnetic order, a distortion shifts atoms by up to 0.02 Å, which is averaged out in the structure that is given."], "on_the_method": {"known_error": "We have no test on magnets or on bands as narrow as its electrons' and holes', whose masses depend strongly on the functional, and whose real carriers often hop as small polarons."}}, "run_times": {"this_property": ["r²SCAN+rVV10 single point with band energies, 14 runs (48 atoms, 36 k-points, spin-polarised): from 22 min (bands at 2 k-points) to 98 min (bands at 160 k-points) on 16 vCPUs (Intel Xeon), summing to 11 h.", "BoltzTraP2, band interpolation and Boltzmann transport, 2 runs (48 atoms, 42 bands): 4 s (233 irreducible k-points) and 7 s (45 irreducible k-points) on 4 vCPUs (AMD EPYC).", "Together these used 174 vCPU-hours."]}}